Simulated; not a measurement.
{"formula": "Ba(BF4)F", "space_group": "Pmn2_1", "property": "Seebeck coefficient against doping and temperature", "of": {"carriers": "electrons"}, "method": {"name": "Boltzmann equation at a constant relaxation time, on HSE06's bands with spin–orbit coupling, as our own script fitted them to its levels and r²SCAN's", "program": "Our DFT code and BoltzTraP2 26.3.1", "known_error": "In our only tests with gaps over 1 eV in r²SCAN, on three oxides and TiCoSb, whose gaps reach 2.2 eV, it fell short of all 14 measured coefficients, typically by a third. Our checks add no k-points between the lines that a note describes, so a value can occasionally be off by several times what they show, above all where many bands cross near an edge, as in a supercell."}, "notes": ["Each mass is that of one parabolic band with as many electrons and the same conductivity or Seebeck coefficient.", "The values without an axis are for grains of all orientations side by side.", "While one sign of carrier conducts, the coefficient depends on how the relaxation time changes with energy, and not on its length. The second set of values has scattering in proportion to the density of states, which in doped crystals missed measurements by more, nearly always falling short, and sometimes had the wrong sign.", "The highest power factor is sought among the dopings of 10¹⁷ to 10²¹ per cm³ that give the coefficient the carriers' own sign, and leave the Fermi level within 0.5 eV of the gap.", "Doping only moves the Fermi level in the static crystal's bands, which is crude at 10²¹ per cm³. Phonon drag and polarons are left out, and whether the crystal can be so doped or so heated isn't calculated.", "The remaining notes are on the crystal's structure and ground state.", "The gap of a halide in r²SCAN is typically 25 to 35% too narrow, by our tests."], "caution": "Some of these results are doubtful; see the notes after them.", "structure": {"cell": {"a": 4.984, "b": 8.501, "c": 4.483}, "sites": [["Ba", "2a", 0, 0.1609, 0], ["B", "2a", 0, 0.6393, 0.095], ["F", "2a", 0, 0.4857, -0.0013], ["F", "2a", 0, 0.6511, 0.4054], ["F", "2a", 0, 0.9826, 0.4974], ["F", "4b", 0.2286, 0.7204, 0.9887]], "relaxed_in": "r²SCAN", "starting_structure": "a calculated one, made by putting other elements into a structure from the Materials Project or the Crystallography Open Database and relaxing it with the learned potential PET-OMat"}, "values": {"net_doping_per_cm3": [1e+18, 1e+19, 1e+20, 1e+21], "seebeck_coefficient_microvolt_per_K": {"300 K": [-425, -232, -80, null], "600 K": [-515, -319, -140, -49], "900 K": [-571, -374, -188, -74]}, "seebeck_coefficient_with_scattering_by_density_of_states_microvolt_per_K": {"300 K": [-381, -191, -52, null], "600 K": [-466, -271, -98, 26], "900 K": [-516, -319, -134, 12]}, "seebeck_coefficient_by_axis_microvolt_per_K": {"a": {"300 K": [-425, -232, -80, null], "600 K": [-516, -319, -141, -52], "900 K": [-572, -375, -190, -79]}, "b": {"300 K": [-426, -233, -80, null], "600 K": [-515, -319, -140, -47], "900 K": [-571, -374, -187, -70]}, "c": {"300 K": [-425, -232, -79, null], "600 K": [-514, -318, -139, -49], "900 K": [-569, -372, -186, -74]}}, "conductivity_over_relaxation_time_1e18_per_ohm_m_s": {"300 K": [0.047, 0.47, 4.5, null], "600 K": [0.045, 0.45, 4.3, 30], "900 K": [0.042, 0.42, 4.1, 26]}, "conductivity_over_relaxation_time_by_axis_1e18_per_ohm_m_s": {"a": {"300 K": [0.049, 0.49, 4.7, null], "600 K": [0.047, 0.47, 4.6, 33], "900 K": [0.045, 0.45, 4.3, 29]}, "b": {"300 K": [0.049, 0.49, 4.7, null], "600 K": [0.047, 0.47, 4.5, 31], "900 K": [0.044, 0.44, 4.3, 27]}, "c": {"300 K": [0.043, 0.43, 4.0, null], "600 K": [0.041, 0.41, 3.9, 26], "900 K": [0.038, 0.38, 3.6, 23]}}, "fermi_level_above_the_conduction_band_bottom_eV": {"300 K": [-0.06, 0.0, 0.13, null], "600 K": [-0.18, -0.06, 0.11, 0.48], "900 K": [-0.32, -0.14, 0.08, 0.43]}, "conductivity_mass_in_electron_masses": {"300 K": [0.6, 0.6, 0.63, null], "600 K": [0.62, 0.63, 0.65, 0.94], "900 K": [0.66, 0.67, 0.69, 1.1]}, "seebeck_mass_in_electron_masses": {"300 K": [0.59, 0.59, 0.6, null], "600 K": [0.59, 0.59, 0.6, 0.83], "900 K": [0.61, 0.61, 0.62, 0.86]}, "highest_power_factor_over_relaxation_time_1e10_W_per_m_K2_s": {"300 K": 3.1, "600 K": 8.5, "900 K": 15}, "doping_at_that_power_factor_per_cm3": {"300 K": 4e+19, "600 K": 1e+20, "900 K": 2e+20}, "seebeck_coefficient_at_that_power_factor_microvolt_per_K": {"300 K": -133, "600 K": -138, "900 K": -134}, "gap_of_these_bands_eV": 9.99}, "ground_state": {"method": "r²SCAN", "program": "our DFT code", "energy_above_hull_meV_per_atom": 0, "magnetic_order": "none"}, "notes_on_the_results": {"notes": ["The bands are r²SCAN's, corrected by a fit to HSE06's own levels at 44 k-points. Near the edges the fit misses a point that is left out of it by about 2 meV, on average.", "The bands have a gap of 9.99 eV, against a gap of 8.69 eV in r²SCAN with spin–orbit coupling.", "Within 0.3 eV of their bottom, the conduction bands have minima at Γ (one valley).", "The sums count the calculated bands' states within 1.2 eV of the band edges, with BoltzTraP2's limit on the Fermi function's argument (fd._FD_XMAX) set to 60. For the second set, our script finds the mean squared velocity at each energy in bins of 0.005 meV, on up to eight randomly shifted k-meshes.", "BoltzTraP2 interpolated the bands from 324 k-points that symmetry leaves distinct, and misses further points near the edges by about 1 meV. The crystal's lattice planes lie up to 8.5 Å apart, so each k-point near a band edge was put on a line of 12 across the zone, at right angles to those planes. As a check, the sums were repeated with lines of half as many, and with a Fourier series that is smoother from one line to the next, each time with other random shifts. That changes the given tables of Seebeck coefficients and conductivities by 1% or less, with a coefficient's size taken as at least 86 μV/K and at most 500.", "A null Seebeck coefficient at one doping is where the Fermi level would lie over 0.5 eV beyond the gap, which wasn't calculated.", "The remaining notes are on the crystal's structure and ground state.", "An estimate puts this formula's other structure higher. It rests on a stored DFT result in VASP's r²SCAN, shifted by a fit to the scale of our DFT code's r²SCAN. Only the shift depends on a structure that a learned potential relaxed."]}, "run_times": {"this_property": ["Our DFT code, r²SCAN+SOC single point with band energies, 5 runs (14 atoms, 48 k-points): from 9 s (bands at 10 k-points) to 33 s (bands at 69 k-points) on 16 vCPUs (AMD EPYC), summing to 86 s.", "Gaussian-process model of a hybrid's correction to the bands, 3 runs: 1 to 2 s each on 4 vCPUs (AMD EPYC), summing to 5 s.", "Our DFT code, HSE06+SOC single point with band energies, 2 runs (14 atoms, 24 k-points, light settings): 95 s (bands at 15 k-points) and 1.7 min (bands at 19 k-points) on 16 vCPUs (AMD EPYC).", "Our DFT code, r²SCAN+SOC single point with band energies, 2 runs (14 atoms, 48 k-points, bands at 115 k-points): 97 to 98 s each on 16 vCPUs (Intel Xeon).", "BoltzTraP2, band interpolation and Boltzmann transport, 3 runs (14 atoms, 32 bands): from 55 s to 89 s (both of those: 324 irreducible k-points) on 4 vCPUs (AMD EPYC), summing to 3.5 min.", "BoltzTraP2, band interpolation and search for valleys (14 atoms, 32 bands, 100 irreducible k-points): 3 s on 4 vCPUs (AMD EPYC).", "Together these used 2.4 vCPU-hours."]}}